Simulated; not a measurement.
{"step": "MoI4* + SiH3* → MoI3* + SiH3I*", "face": "tetragonal MoSi₂(110)", "about": "Part of a network of reactions for the thermal atomic layer deposition of MoSi2 on itself. The slab was cut from the crystal at rev-vdW-DF2's lattice (a = 3.215, c = 7.867 Å), and is 6.8 Å thick, with its lowest 50% of atoms held and Mo and Si outermost. In rev-vdW-DF2 its surface energy is 8% above that of the lowest face that was tried, (112), at chemical potentials midway between those of the film's equilibria with its two neighbouring solids. In rev-vdW-DF2's tests of this slab with Cl, CO and an adatom, a finer k-mesh than the energies' moved an energy of adsorption by up to 0.005 eV (0.2%), a wider cell (where the site was the same) by 0.007 eV (0.3%), and more held layers by 0.04 eV (2.1%), where the percentages are of those energies' mean size. The film is taken to be this form of the crystal, though it may grow in another, or be amorphous.", "method": "Plane-wave PAW DFT in our DFT code. rev-vdW-DF2 made the structures and vibrations, from starts that learned potentials proposed, and r²SCAN+rVV10, optB88-vdW and RPBE are single points on those structures. optB88-vdW is close kin to rev-vdW-DF2, so their agreement shows little, and RPBE has no dispersion, so it binds large fragments too weakly. A star marks what is adsorbed. Each fragment is alone in its cell on a clean face, where a film that grows is crowded and rough. Energies are electronic, with no zero-point energy unless they say so. The slab is Mo28Si56, with its lowest 42 atoms held, in a cell of 1.25 nm² by 22.5 Å, with a dipole correction. Its k-mesh is 2×2 shifted for structures and 3×3 for energies, which are extrapolated from a Gaussian smearing of 0.2 eV. Each energy had a search for lower electronic states. rev-vdW-DF2's also tested for a magnet, and the other methods have spin only where it found one. Wavenumbers are with the slab held still, so by the reduced mass the stretch of a bond to one of its atoms is too low, by up to about half where that atom is much the lighter. Reactants and products are each at their lowest found, and apart, from runs that aren't among those timed here. For a metal complex that any cycle doses, a whole silane, H2, O2, O3 and N2O, that is only among the forms in which it lands from the gas. Atoms count as bonded within 1.22 times the sum of their covalent radii plus 0.1 Å, and hollows of different stacking aren't told apart.", "search": "The learned potential PET-MAD began 18 scans and 40 guesses with the bonds half made, and refined the lowest, which it also tried at 24 other places. Another learned potential climbed from 32 copies of the lowest tops. DFT tried 4 of the lowest paths, and a lower one may exist. Moves between sites and conformers are taken to be faster than the step. One calculator jumped between all these structures, which is the likely cause of any warning on its trajectory's energy.", "known_errors": ["Against 15 barriers of small molecules on Ru, Rh, Ir and NiAl, derived from measurements (three are those of functionals that match molecular beams, one of them RPBE), the mean absolute error was 0.41 eV (46% of the mean size) in rev-vdW-DF2, 0.50 (55%) in r²SCAN+rVV10, 0.35 (39%) in optB88-vdW and 0.16 (18%) in RPBE. On average rev-vdW-DF2 put the 7 from the gas 0.56 eV (77%) too low, the 5 splittings on the surface 0.29 eV (31%) too low and the 3 recombinations 0.28 eV (22%) too high. In rev-vdW-DF2, 29 differences between them of over 0.2 eV (0.87 on average) were 58% off, and 86% had the right sign. So rev-vdW-DF2 missed our pass mark (0.2 eV and 25%, with differences under 50% off and 85% right in sign). RPBE met it. Trends between faces are barely tested. No measured case had a halogen, a precursor or a large ligand, or was on Mo or a silicide.", "In all 26 whole reactions that were checked against tabulated enthalpies (of metal halides, carbonyls and RuO₄), all four methods put the way from the gaseous precursor to the film too far uphill, by a mean 1.6 to 1.9 eV a molecule (47% to 57% of the mean size). Their spread doesn't show this error, and how it's shared among the steps is unknown.", "A random 162 steps were searched again on PET-MAD alone, about three times as hard and from another seed. In rev-vdW-DF2 its top was over 0.1 eV lower (about 14% of a typical barrier) in 24, and that much higher in 11. Only 10 of the lower ones were converged saddles that lead to the products, and those were at most 0.5 eV lower.", "As a test of the program alone, VASP made r²SCAN+rVV10 single points on the same structures for 1099 steps of smaller fragments without spin. Its barriers differed from our DFT code's by a mean 0.004 eV (0.6% of their mean size), and by at most 0.03."], "outcome": "The top is a saddle that was converged on DFT's forces, with a negative curvature along its mode. DFT relaxations from its two sides gave the structures before and after it. Those could stop at 0.05 eV/Å, so either may be a shelf and no true minimum.", "top_above_the_reactants_eV": {"rev-vdW-DF2": 0.52, "r²SCAN+rVV10": 0.45, "optB88-vdW": 0.52, "RPBE": 0.59, "range": "0.14 eV, 27% of their mean size (0.07 eV without RPBE)"}, "reaction_energy_eV": {"rev-vdW-DF2": 0.33, "r²SCAN+rVV10": 0.52, "optB88-vdW": 0.31, "RPBE": 0.22, "range": "0.30 eV, 87% of their mean size (0.21 eV without RPBE)", "signs": "agree"}, "rates": {"about": "By transition-state theory, at kT/h over the highest in free energy of the top and the two sides, with no tunnelling, diffusion or count of equivalent paths. Where two fragments meet, a constant is per site, and is to be multiplied by both coverages. The adsorbate's atoms vibrate harmonically on a rigid slab, with imaginary modes and those under 50 cm⁻¹ raised to that, which understates the entropy of what is loosely bound.", "°C": [200, 300, 400], "forward": {"rev-vdW-DF2_zero_point_change_to_the_top_eV": -0.01, "rev-vdW-DF2_prefactor_over_the_top_at_300_°C_per_s": "4.1e+12", "log10_rate_constant_per_s": {"rev-vdW-DF2": [7.2, 8.2, 8.8], "r²SCAN+rVV10": [7.9, 8.7, 9.3], "optB88-vdW": [7.2, 8.1, 8.8], "RPBE": [6.5, 7.6, 8.3], "range": [1.4, 1.1, 1.0], "range_without_RPBE": [0.7, 0.6, 0.5]}}, "backward": {"rev-vdW-DF2_zero_point_change_to_the_top_eV": -0.01, "rev-vdW-DF2_prefactor_over_the_top_at_300_°C_per_s": "1.4e+12", "log10_rate_constant_per_s": {"rev-vdW-DF2": [10.3, 10.6, 10.9], "r²SCAN+rVV10": [13.0, 12.8, 12.7], "optB88-vdW": [10.0, 10.4, 10.7], "RPBE": [8.3, 9.0, 9.5], "range": [4.7, 3.8, 3.2], "range_without_RPBE": [3.0, 2.4, 2.0]}}}, "in_rev-vdW-DF2": {"apart": {"MoI4*": "Mo to 2 Mo and 2 Si; I to 1 Mo and 1 Si (×2); I to 1 Mo (×2)", "SiH3*": "Si to 1 Mo and 1 Si; H to 1 Mo", "MoI3*": "Mo to 3 Mo and 4 Si; I to 1 Mo (×3)", "SiH3I*": "Si to 1 Mo; H to 1 Mo; I to 1 Mo"}, "along_the_path": {"before": {"eV_against_the_top_on_the_structures_mesh": -0.19, "parting_Mo1–I5_Å": 2.87, "forming_I5–Si6_Å": 3.6, "bonded": "Mo to 2 Mo and 2 Si; I to 1 Mo (×2); I to 1 Mo and 1 Si (×2); Si to 1 Mo and 1 Si; H to 1 Mo"}, "top": {"eV_against_the_top_on_the_structures_mesh": 0.0, "parting_Mo1–I5_Å": 3.5, "forming_I5–Si6_Å": 3.0, "bonded": "Mo to 2 Mo and 2 Si; I to 1 Mo (×3); I to 1 Mo and 1 Si; Si to 1 Mo; H to 1 Mo"}, "after": {"eV_against_the_top_on_the_structures_mesh": -0.1, "parting_Mo1–I5_Å": 4.33, "forming_I5–Si6_Å": 2.82, "bonded": "Mo to 2 Mo and 2 Si; I to 1 Mo (×4); Si to 1 Mo; H to 1 Mo"}}, "at_the_top": {"bonds_to_the_slab_Å": {"Mo1–Si(s)": [2.45, 2.5], "Mo1–Mo(s)": [3.03, 3.14], "I2–Mo(s)": [2.84], "I3–Mo(s)": [2.86], "I4–Mo(s)": [2.94], "I4–Si(s)": [3.08], "I5–Mo(s)": [2.89], "Si6–Mo(s)": [2.5], "H9–Mo(s)": [1.83]}, "own_bonds_Å": {"Mo1–I2": 2.73, "Mo1–I3": 2.73, "Mo1–I4": 2.89, "I5–Si6": 3.0, "Si6–H7": 1.49, "Si6–H8": 1.5, "Si6–H9": 1.73}, "bader_charge_e": -0.89, "bader_charges_e": {"Mo1": 0.59, "I2": -0.36, "I3": -0.37, "I4": -0.32, "I5": -0.35, "Si6": 1.68, "H7": -0.64, "H8": -0.64, "H9": -0.47}, "work_function_eV": {"clean": 4.45, "with_it": 4.61}, "d_band_centre_of_the_bonded_atoms_when_clean_eV": -0.11, "moment_of_the_cell_μB": 1.82, "largest_move_of_a_slab_atom_Å": 0.12, "wavenumbers_cm-1": "44i 35 39 50 64 65 71 89 95 99 101 112 125 135 148 185 219 276 368 437 640 658 905 1046 1497 2094 2133", "structure_Å": "Mo1 0.00 0.00 2.04; I2 2.52 0.72 2.79; I3 -2.57 -0.48 2.81; I4 0.67 -2.74 2.66; I5 -0.53 3.40 2.66; Si6 2.08 4.84 2.34; H7 2.71 3.87 3.28; H8 1.53 5.97 3.17; H9 3.53 5.55 1.69; Si(s) -0.56 1.35 0.01; Si(s) 0.33 -1.28 -0.02; Mo(s) 2.07 0.81 -0.02; Mo(s) -2.25 -0.73 -0.02; Mo(s) 1.17 -3.69 -0.08; Mo(s) -1.35 3.77 -0.09; Mo(s) 2.88 5.23 0.01"}}, "notes": ["In r²SCAN+rVV10 the top lies below the reactants or the products, so the barrier is only the rise to the higher of those."], "run_times": ["a search for a fragment's poses with the learned potential PET-MAD (89 atoms): 1,150 s on 16 vCPUs (Intel Xeon).", "a search for a step's saddles with the learned potential PET-MAD (93 atoms): 2,043 s on 16 vCPUs (Intel Xeon).", "rev-vdW-DF2 search for a saddle and its ends in our DFT code, with the learned potential PET-MAD choosing the steps, 2 runs (93 atoms): 1,012 to 2,210 s each on 16 vCPUs (AMD EPYC, Intel Xeon).", "rev-vdW-DF2 relaxation of a slab in our DFT code (84 atoms): 23 s on 16 vCPUs (AMD EPYC).", "rev-vdW-DF2 single point on a slab in our DFT code, with a search for lower electronic states, 3 runs (84 to 93 atoms): 35 to 409 s each on 16 vCPUs (AMD EPYC, Intel Xeon).", "r²SCAN+rVV10 single point on a slab in our DFT code, with a search for lower electronic states, 2 runs (84 to 93 atoms): 211 to 251 s each on 16 vCPUs (AMD EPYC, Intel Xeon).", "optB88-vdW single point on a slab in our DFT code, with a search for lower electronic states, 2 runs (84 to 93 atoms): 63 to 545 s each on 16 vCPUs (Intel Xeon).", "RPBE single point on a slab in our DFT code, with a search for lower electronic states, 2 runs (84 to 93 atoms): 101 to 174 s each on 16 vCPUs (Intel Xeon).", "searches for saddles and their ends with a learned potential, and not DFT (93 atoms): 28 s on one shared H100.", "rev-vdW-DF2 force constants of an adsorbate by finite differences in our DFT code, 2 runs (93 atoms): 1,634 to 1,901 s each on 16 vCPUs (Intel Xeon)."]}